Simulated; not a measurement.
{"formula": "Nb3V8Mo", "space_group": "P3m1", "property": "orbital make-up of the electronic states", "method": {"name": "r²SCAN, with Löwdin's projections of the states", "program": "our DFT code", "known_error": "In our tests on 61 crystals, our DFT code and VASP agreed within 0.05 eV on a centre and 1 point on a share nine times in ten, but another choice of orbitals often changes a share by 10 to 60% of itself, and typically moves a centre by 0.1 eV, or by 0.3 for an early metal's d and 0.7 for a metal's p."}, "notes": ["Our DFT code projects the states on free atoms' orbitals, made orthogonal by Löwdin's method, and our own script averages over energy, so counts and shares are approximate.", "A shell's centre is the mean energy of the middle 80% of its filled states, over all its element's atoms, and its marks are the means around their 10% and 90% points. Its count includes its share of the bonds, so a formally empty shell has one too.", "Energies are from the Fermi level, and states are counted down to −17 eV. A shell may have gaps between its marks, so its centre is a mean and needn't be a level. Weight in a distant band can pull a mark far out, and the centre too.", "Densities of states are of both spins, and are converged to about 5%, except beside narrow peaks and in dips. Those at the Fermi level are averaged over about 0.1 eV, so beside a steep edge they take in its tail.", "The rest of the states lies in shells that aren't named, such as most elements' outer s, or in no orbital, as between the atoms. Most metals' empty p shells aren't projected on, so their neighbours' counts and shares take in part of that weight."], "structure": {"cell": {"a": 5.055, "c": 8.048}, "sites": [["Nb", "1a", 0, 0, 0], ["Nb", "1a", 0, 0, 0.3789], ["Nb", "1b", "1/3", "2/3", 0.5036], ["V", "1c", "2/3", "1/3", 0.4404], ["V", "1c", "2/3", "1/3", 0.9393], ["V", "3d", 0.4974, 0.5026, 0.1869], ["V", "3d", 0.8356, 0.1644, 0.6926], ["Mo", "1b", "1/3", "2/3", 0.8797]], "relaxed_in": "r²SCAN", "starting_structure": "a calculated one from the Alexandria database"}, "values": {"filled_shells": {"Nb 4d": {"electrons_per_atom": 4.3, "centre_eV": -1.68, "lower_mark_eV": -3.3, "upper_mark_eV": -0.5}, "V 3d": {"electrons_per_atom": 4.0, "centre_eV": -1.42, "lower_mark_eV": -3.1, "upper_mark_eV": -0.4}, "Mo 4d": {"electrons_per_atom": 5.3, "centre_eV": -1.88, "lower_mark_eV": -3.4, "upper_mark_eV": -0.7}}, "states_at_the_fermi_level_per_eV_per_atom": 0.63, "mean_states_per_eV_per_atom_in_ranges_from_the_fermi_level": {"−1.5 to 0 eV": 1.72, "−0.3 to 0 eV": 0.95, "0 to 0.3 eV": 0.56, "0 to 1.5 eV": 1.0}, "shares_at_the_fermi_level_percent": {"V 3d": 70, "Nb 4d": 10, "Mo 4d": 4, "the rest": 16}, "states_at_the_fermi_level_per_eV_per_atom_of_its_element": {"Nb 4d": 0.26, "V 3d": 0.66, "Mo 4d": 0.29}}, "ground_state": {"method": "r²SCAN", "program": "our DFT code", "energy_above_hull_meV_per_atom": 19, "magnetic_order": "none"}, "notes_on_the_results": {"notes": ["Within 1.5 eV of the Fermi level the density of states, per eV and atom and averaged over about 0.1 eV, is highest (2.18) at −1.35 eV. It stays above half of that from −1.88 to −0.18 eV, which reaches beyond those 1.5 eV. Within 1.5 eV of the Fermi level it is lowest (0.53) at +0.30 eV."]}, "run_times": {"this_property": ["Our DFT code, r²SCAN single point with density of states (12 atoms, 320 k-points, 1,800-point k-mesh for the density of states): 38 s on 16 vCPUs (AMD EPYC)."]}}